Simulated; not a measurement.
{"formula": "LiLa2FeO6", "space_group": "R-3", "property": "refractive index and optical absorption", "method": {"name": "r²SCAN+U by independent particles, moved to HSE06's gap, without excitons, local fields, phonons or spin–orbit coupling", "program": "dft", "known_error": "We have no test on magnets, and in our tests on 54 other crystals with direct gaps over 1.2 eV, it missed the refractive index measured below the gap by 3% on average."}, "notes": ["In a magnet one shift for all transitions is crude, and those within an ion's own shell, which colour many such crystals, are missing. r²SCAN+U misplaces the f levels of La, so the transitions from or to them are unreliable.", "The onsets share the error of HSE06's gap. In our tests on 44 magnetic insulators of 3d metals, HSE06 missed the measured gap, mostly an edge of absorption, by 0.7 eV on average, and was usually too wide.", "The remaining notes are on the crystal's structure and ground state.", "In our tests on oxides, the gap in r²SCAN with a U missed measured ones by 0.5 eV on average, and was about as often too wide as too narrow.", "r²SCAN+U can choose the wrong magnetic order, or give one to a crystal that really has none."], "caution": "Some of these results are doubtful; see the notes after them.", "values": {"refractive_index_at_long_wavelengths": 2.48, "electronic_permittivity": 6.14, "refractive_index_at_589_nm": 2.7, "refractive_index_at_589_nm_by_polarisation": {"across c": 2.7, "along c": 2.68}, "birefringence_at_long_wavelengths": 0.024, "birefringence_at_589_nm": 0.024, "abbe_number": 6.9, "onset_of_direct_absorption_at_1_per_μm_eV": 2.9, "onset_above_band_gap_eV": 0.23, "onset_of_direct_absorption_at_10_per_μm_eV": 3.06, "direct_absorption_at_589_nm_per_μm": 0, "efficiency_of_an_ideal_solar_cell_0.5_μm_thick_by_direct_absorption_percent": 5.4}, "structure": {"cell": {"a": 5.459, "c": 13.111}, "sites": [["Li", "3a", 0, 0, 0], ["La", "6c", 0, 0, 0.2497], ["Fe", "3b", 0, 0, 0.5], ["O", "18f", 0.0176, 0.4599, 0.2472]], "relaxed_in": "r²SCAN+U (U = 2.5 eV on Fe)", "starting_structure": "a calculated one from the Materials Project"}, "ground_state": {"method": "r²SCAN+U", "program": "dft", "energy_above_hull_meV_per_atom": 0, "magnetic_order": "antiferromagnetic"}, "notes_on_the_results": {"notes": ["Every transition is moved up by 0.96 eV, which makes the least direct gap 2.84 eV, as in HSE06. The band gap in HSE06 is 2.67 eV, and without phonons nothing is absorbed between the two.", "The transition across r²SCAN+U's least direct gap is forbidden or nearly so: its Kane energy 2|p|²/m is under 0.01 eV. The first transition at that point whose mean Kane energy is 1 eV or more lies 2.40 eV higher.", "Some polarisation reaches 1 per μm at 2.88 eV, and at 2.98 eV all of them do, a spread of 0.10 eV. By axis, it is first reached at 2.89 eV across c and 2.96 eV along c.", "Up to 10 eV, the mean ε₂, smoothed, has peaks of 9.0 at 3.4 eV, 4.9 at 4.9 eV and 5.3 at 7.3 eV.", "Sunlight (AM1.5G) offers 4.3 mA/cm² above the band gap of 2.67 eV, of which a film 500 nm thick on a mirror, with no reflection at its front, absorbs 2.5 by direct transitions. With only the radiative loss of a perfect absorber with that gap, a film's efficiency would be 5.4%.", "The order of its spins splits polarisations that the given structure makes alike, so the spread of the onsets is unsure, and the birefringence may owe something to that order."]}, "run_times": {"this_property": ["HSE06 single point with band energies (20 atoms, 32 k-points, bands at 2 k-points, spin-polarised): 54 s on 16 vCPUs (AMD EPYC).", "r²SCAN+U single point with independent-particle optics, 2 runs (20 atoms, 200 k-points, spin-polarised): 71 s (1 k-point for the optics, 86 empty bands) and 26 min (111 empty bands) on 16 vCPUs (AMD EPYC).", "Together these used 7.5 vCPU-hours."]}}